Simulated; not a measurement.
{"material": "amorphous GeO₂", "defect": "N in place of O", "method": "These results are calculated by density functional theory, in the hybrid HSE06 unless a key names another functional. The film is modelled by 6 periodic cells, with no surface, which were chosen from 11 for a low energy and a wide gap. First the learned potential PET-MAD-S 1.6 quenched them from the melt at about 60 K/ps, with springs to keep hot anions from pairing. r²SCAN then aged each by keeping whichever of over 100 local disturbances lowered it, and r²SCAN+rVV10 relaxed it to zero stress. Plain r²SCAN then relaxed its atoms once more. Each site is a random O atom of a cell. The film only relaxes about the defect, and isn't melted or annealed with it, so an impurity that was there during growth may be bonded otherwise. Our plane-wave PAW DFT code relaxed each charge at fixed volume and spin, first in r²SCAN (500 eV) from distorted starts and from the neighbouring charges' structures, and then in HSE06 (450 eV) from the best of those, at the k-point (¼, ¼, ¼), with Γ too for the band edges. Spin–orbit coupling and zero-point motion are left out. Charged cells have Kumagai and Oba's correction, and vertical levels that of Gake et al., both in our own code, with the film's dielectric constants from perturbation theory in r²SCAN, at Γ in one to three of its cells.", "known_error": "In our tests, mostly on vacancies, H and main-group guests in oxides and nitrides, a site's thermodynamic level in HSE06 moved by 0.05 eV in VASP at the same structures (root mean square), by 0.2 in a cell four times as large, and by 0.2 with 60% more starts, which moved a mean of six sites by 0.1. Most hardly moved, and a few by 1 eV or more. Those starts moved HSE06's vertical levels by 0.4 eV, and formation energies in both HSE06 and r²SCAN by 0.2, apart from two sites in Si₃N₄. Where we compared them, HSE06's gaps of such cells lay from about 1.5 eV under measured ones (SiO₂ and AlN) to about 1 over (Nb₂O₅), so whether a level near an edge is in a real film's gap isn't settled.", "check_against_measurements": "In HSE06, eleven vertical levels in amorphous oxides were 0.9 eV from measured absorption, photoemission and detrapping energies (root mean square), which misses our bar of 0.6, though an absorption also has the attraction that these leave out. The error in a change was 1.2 eV, against 2.1 for predicting none. HSE06's thermodynamic levels in two silicate glasses failed against redox potentials in melts: under 80% of pairs were in order, and changes were worse than predicting none. A melt compensates each charge and these cells don't, and the errors follow the defect's charge, by about 1 eV for each unit.", "definitions": "A level is the Fermi level at which two relaxed charges are equal in energy, whatever barrier lies between them. A vertical level keeps the atoms of its first charge, and has no attraction between electron and hole. Each method's edges are its own highest filled and lowest empty levels of the same cell with nothing added. They can be tail states, and they and the film's own traps can lie on the miscoordinated atoms that a fast quench leaves. U is the level at which a charge gains an electron less that at which it loses one. It is given only at sites where every carrier is on or beside the defect, so its mean needn't be the difference of the mean levels. A carrier counts as spread if under about half of it lies in a sphere of 15 atoms' volume. So small a cell can't hold a shallow, hydrogen-like state. A state with no unpaired electron is spin-restricted. Each method has its own state of each charge, which is the lowest that it found, except that one with a spread carrier has to be 0.7 eV lower to count, and one with a carrier trapped elsewhere 0.5 eV. Charges that weren't tried can be lower, as the film itself can trap further carriers. A bond is any contact within 0.45 Å of the covalent radii's sum that no third atom bridges at over 80°. Formation energies have the Fermi level at the method's own valence edge, and exchange atoms with N₂ molecules and O₂ molecules. They leave out what the glass itself gained, where undoing the defect shows a gain.", "charges_tried": ["+1", "0", "−1"], "sites": 6, "levels": [{"charges": "+1/0", "above_valence_edge_in_hse06_ev": {"mean": 1.53, "standard_deviation": 0.47, "sites": 6}, "below_conduction_edge_in_hse06_ev": {"mean": 3.69, "standard_deviation": 0.42, "sites": 6}, "above_valence_edge_by_site_in_hse06_ev": [2.04, 1.4, 1.27, 0.83, 2.02, 1.65], "above_valence_edge_in_r2scan_ev": {"mean": 0.57, "standard_deviation": 0.37, "sites": 6}}, {"charges": "0/−1", "above_valence_edge_in_hse06_ev": {"mean": 3.15, "standard_deviation": 0.28, "sites": 6}, "below_conduction_edge_in_hse06_ev": {"mean": 2.07, "standard_deviation": 0.29, "sites": 6}, "above_valence_edge_by_site_in_hse06_ev": [3.4, 2.89, 3.43, 3.03, 2.8, 3.37], "above_valence_edge_in_r2scan_ev": {"mean": 2.27, "standard_deviation": 0.28, "sites": 6}}], "vertical_levels": [{"from_charge": "+1", "to_charge": "0", "above_valence_edge_in_hse06_ev": {"mean": 2.76, "standard_deviation": 0.23, "sites": 2}, "below_conduction_edge_in_hse06_ev": {"mean": 2.39, "standard_deviation": 0.22, "sites": 2}, "above_valence_edge_by_site_in_hse06_ev": [null, null, 2.92, 2.6, null, null], "notes_on_hse06": ["At 4 of the 6 sites there is no value, as a carrier lay away from the defect, the orbital nearest the gap wasn't the defect's, the changed state wasn't found on it, or a calculation failed. The mean leaves such sites out."]}, {"from_charge": "0", "to_charge": "+1", "above_valence_edge_in_hse06_ev": {"mean": -0.13, "standard_deviation": 0.09, "sites": 4}, "below_conduction_edge_in_hse06_ev": {"mean": 5.39, "standard_deviation": 0.19, "sites": 4}, "above_valence_edge_by_site_in_hse06_ev": [-0.15, -0.25, -0.06, null, -0.06, null], "notes_on_hse06": ["At 4 of the 6 sites it lies within the valence band.", "At 2 of the 6 sites there is no value, as a carrier lay away from the defect, the orbital nearest the gap wasn't the defect's, the changed state wasn't found on it, or a calculation failed. The mean leaves such sites out."]}, {"from_charge": "0", "to_charge": "−1", "above_valence_edge_in_hse06_ev": {"mean": 4.63, "standard_deviation": 0.17, "sites": 6}, "below_conduction_edge_in_hse06_ev": {"mean": 0.59, "standard_deviation": 0.16, "sites": 6}, "above_valence_edge_by_site_in_hse06_ev": [4.7, 4.64, 4.65, 4.33, 4.84, 4.64]}, {"from_charge": "−1", "to_charge": "0", "above_valence_edge_in_hse06_ev": {"mean": 1.76, "standard_deviation": 0.54, "sites": 6}, "below_conduction_edge_in_hse06_ev": {"mean": 3.47, "standard_deviation": 0.55, "sites": 6}, "above_valence_edge_by_site_in_hse06_ev": [2.17, 1.13, 2.24, 1.79, 1.06, 2.16]}], "u_by_charge_in_hse06_ev": {"0": {"mean": 1.62, "standard_deviation": 0.54, "sites": 6}}, "states_in_hse06": [{"charge": "+1", "sites_by_where_its_carriers_lie": {"on or beside the defect": 6}, "sites_where_it_is_the_lowest_of_the_charges_tried_somewhere_in_the_gap": 6, "sites_by_unpaired_electrons": {"0": 4, "2": 2}, "sites_by_element_with_most_spin": {"N": 2}, "sites_with_a_new_bond_between_anions": {"N–O": 4}, "spin_on_the_added_N_where_the_state_has_unpaired_electrons": {"mean": 1.81, "standard_deviation": 0.08, "sites": 2}, "bonds_of_the_added_N": {"Ge": {"mean_number": 2.0, "mean_length_angstrom": 1.88}, "O": {"mean_number": 0.7, "mean_length_angstrom": 1.45}}, "formation_energy_in_hse06_ev": {"mean": 3.11, "standard_deviation": 0.49, "sites": 6}, "formation_energy_in_r2scan_ev": {"mean": 3.97, "standard_deviation": 0.4, "sites": 6}}, {"charge": "0", "sites_by_where_its_carriers_lie": {"on or beside the defect": 6}, "sites_where_it_is_the_lowest_of_the_charges_tried_somewhere_in_the_gap": 6, "sites_by_unpaired_electrons": {"1": 6}, "sites_by_element_with_most_spin": {"N": 6}, "spin_on_the_added_N_where_the_state_has_unpaired_electrons": {"mean": 0.92, "standard_deviation": 0.01, "sites": 6}, "bonds_of_the_added_N": {"Ge": {"mean_number": 2.0, "mean_length_angstrom": 1.83}}, "formation_energy_in_hse06_ev": {"mean": 4.64, "standard_deviation": 0.05, "sites": 6}, "formation_energy_in_r2scan_ev": {"mean": 4.54, "standard_deviation": 0.06, "sites": 6}}, {"charge": "−1", "sites_where_it_is_the_lowest_of_the_charges_tried_somewhere_in_the_gap": 6, "sites_by_unpaired_electrons": {"0": 6}, "bonds_of_the_added_N": {"Ge": {"mean_number": 2.3, "mean_length_angstrom": 1.79}}, "formation_energy_in_hse06_ev": {"mean": 7.8, "standard_deviation": 0.29, "sites": 6}, "formation_energy_in_r2scan_ev": {"mean": 6.81, "standard_deviation": 0.29, "sites": 6}}], "film": {"cells": 6, "atoms_in_a_cell": {"Ge": 36, "O": 72}, "atoms_of_all_its_cells_by_number_of_bonds_in_r2scan": {"Ge": {"4": 215, "5": 1}, "O": {"2": 431, "3": 1}}, "density_in_r2scan_rvv10_g_per_cm3": 3.62, "static_dielectric_constant_in_r2scan": 5.36, "electronic_dielectric_constant_in_r2scan": 2.6, "gap_in_hse06_ev": 5.22, "gap_in_r2scan_ev": 3.94, "cells_found_to_trap_one_hole_stably_with_nothing_added_in_hse06": "6 of 6", "level_of_that_hole_above_valence_edge_in_hse06_ev": {"mean": 0.5, "standard_deviation": 0.11, "sites": 6}, "cells_found_to_trap_one_electron_stably_with_nothing_added_in_hse06": "1 of 6"}, "run_times": ["a batch of r²SCAN relaxations in our DFT code, 77 runs (108 atoms): 17 to 1,122 s each on 16 vCPUs (AMD EPYC, Intel Xeon).", "a batch of r²SCAN single points in our DFT code, 6 runs (108 atoms): 11 to 20 s each on 16 vCPUs (AMD EPYC).", "a batch of HSE06 relaxations in our DFT code, 34 runs (2 to 108 atoms): 13 to 768 s each on 16 vCPUs (AMD EPYC).", "a batch of HSE06 single points in our DFT code, 12 runs (108 atoms): 38 to 7,651 s each on 16 vCPUs (AMD EPYC)."]}